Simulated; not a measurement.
{"material": "amorphous BLaO₃ on GaN", "family": "amorphous insulators on GaN and silicon carbide", "design": {"channel": "GaN", "host": "La", "guest": "B", "share": 0.5, "nitrogen": 0}, "what": "one periodic stack of amorphous BLaO₃ and GaN(0001), with two interfaces", "formula": "Ga120La23B23H18N120O78", "method": "Quenched from the melt with the learned potential PET-MAD, and partly relaxed in r²SCAN with the channel's inner planes held. The barriers use this stack's line-up, HSE06 edges for the channel, and dielectric-dependent PBE0 edges for the vibrating glass. The channel is two mirrored halves, whose backs are capped with hydrogen and face each other across a gap.", "check_against_measurements": {"summary": "Barriers for holes were compared with 18 photoemission values from three groups, mostly of simple oxides on GaN. A change of insulator within one group's values was 0.63 eV off, against 1.03 eV for predicting no change, but among the metal oxides alone it was hardly better than predicting no change. Barriers for electrons failed the same check (1.6 eV off, no better than no change), and oxynitrides, the interface's own dipole and the other properties are unchecked.", "properties": {"barrier for holes": {"bar": "missed, with an error in a change of 0.63 eV, where 0.5 was allowed and predicting no change gives 1.03", "least_change_taken_as_resolved": "0.65 eV"}}, "failed": {"barrier for electrons": "an error in a change of 1.63 eV, against a bar of 0.50 and 1.60 for predicting no change"}}, "known_limit": "Against 12 measured cases on GaN and SiC, ten of this method's conduction edges were within about 0.8 eV, as often high as low. MgO's was about 3 eV too low, and that of an oxide of Al and Ti 1.5 eV too high. So a change in the barrier for electrons between insulators was no better than predicting none.", "caveats": ["By our own rule, a cell is partly crystallised if its cations' strongest Bragg peak is over half a perfect crystal's. Glassy ones have 0.15 to 0.4 of it, and some lie between.", "The hybrid's gaps of these glasses can miss those of real films by about 2 eV either way. Silica's is 9.9 eV against a measured 8.9 (Afanas'ev and Stesmans, 2000), and MgO's barriers on GaN are 2.3 eV for holes and 0.1 for electrons, against a measured 1.2 and 2.8 (Supardan and colleagues, 2019)."], "against_photoemission": "This very pair wasn't compared. In the check's La₂O₃ on GaN, the barrier for holes is 0.97 eV below one group's measured value. This design may miss by another amount.", "quench_ps": 13.8, "partly_crystallised": false, "strongest_bragg_peak_of_the_cations": 0.208, "barriers_ev": {"electrons": 1.685, "holes": 1.933}, "r2scan_gap_at_one_k_point_ev": 2.4, "largest_force_left_ev_angstrom": 0.54, "structure_from_learned_potential": {"lattice_angstrom": [[9.567, 5.524, 0.0], [-9.567, 5.524, 0.0], [0.0, 0.0, 46.773]], "sites_fractional": [["Ga", 0.9976, 0.5019, 0.5989], ["Ga", 0.1702, 0.8408, 0.598], ["Ga", 0.0043, 0.9998, 0.599], ["Ga", 0.1618, 0.3326, 0.5963], ["Ga", 0.3266, 0.6594, 0.5998], ["Ga", 0.3327, 0.1662, 0.6002], ["Ga", 0.5002, 0.4986, 0.6], ["Ga", 0.6656, 0.8286, 0.6029], ["Ga", 0.5014, 0.9974, 0.6028], ["Ga", 0.6718, 0.3339, 0.5986], ["Ga", 0.833, 0.6667, 0.6004], ["Ga", 0.837, 0.1675, 0.6005], ["N", 0.1643, 0.6691, 0.5863], ["N", 0.3408, 0.0042, 0.5861], ["N", 0.1675, 0.1674, 0.5851], ["N", 0.3327, 0.4966, 0.5855], ["N", 0.4989, 0.8295, 0.5879], ["N", 0.5015, 0.3307, 0.5871], ["N", 0.666, 0.6659, 0.5867], ["N", 0.8335, 0.9979, 0.588], ["N", 0.6683, 0.1634, 0.5873], ["N", 0.8324, 0.5018, 0.5851], ["N", 0.9989, 0.8322, 0.5853], ["N", 0.9958, 0.3352, 0.5851], ["Ga", 0.1665, 0.667, 0.5443], ["Ga", 0.3354, 0.0011, 0.5445], ["Ga", 0.167, 0.1662, 0.5438], ["Ga", 0.3341, 0.5002, 0.544], ["Ga", 0.5004, 0.8332, 0.5455], ["Ga", 0.5, 0.3329, 0.5447], ["Ga", 0.6668, 0.6671, 0.5449], ["Ga", 0.8328, 0.9991, 0.5452], ["Ga", 0.6665, 0.1654, 0.5449], ["Ga", 0.8333, 0.5008, 0.5439], ["Ga", 0.9993, 0.8326, 0.544], ["Ga", 0.9986, 0.3334, 0.5437], ["N", 0.0, 0.5, 0.5307], ["N", 0.1667, 0.8333, 0.5307], ["N", 0.0, 0.0, 0.5307], ["N", 0.1667, 0.3333, 0.5307], ["N", 0.3333, 0.6667, 0.5307], ["N", 0.3333, 0.1667, 0.5307], ["N", 0.5, 0.5, 0.5307], ["N", 0.6667, 0.8333, 0.5307], ["N", 0.5, 0.0, 0.5307], ["N", 0.6667, 0.3333, 0.5307], ["N", 0.8333, 0.6667, 0.5307], ["N", 0.8333, 0.1667, 0.5307], ["Ga", 0.0, 0.5, 0.4888], ["Ga", 0.1667, 0.8333, 0.4888], ["Ga", 0.0, 0.0, 0.4888], ["Ga", 0.1667, 0.3333, 0.4888], ["Ga", 0.3333, 0.6667, 0.4888], ["Ga", 0.3333, 0.1667, 0.4888], ["Ga", 0.5, 0.5, 0.4888], ["Ga", 0.6667, 0.8333, 0.4888], ["Ga", 0.5, 0.0, 0.4888], ["Ga", 0.6667, 0.3333, 0.4888], ["Ga", 0.8333, 0.6667, 0.4888], ["Ga", 0.8333, 0.1667, 0.4888], ["N", 0.1667, 0.6667, 0.4751], ["N", 0.3333, 1.0, 0.4751], ["N", 0.1667, 0.1667, 0.4751], ["N", 0.3333, 0.5, 0.4751], ["N", 0.5, 0.8333, 0.4751], ["N", 0.5, 0.3333, 0.4751], ["N", 0.6667, 0.6667, 0.4751], ["N", 0.8333, 1.0, 0.4751], ["N", 0.6667, 0.1667, 0.4751], ["N", 0.8333, 0.5, 0.4751], ["N", 0.0, 0.8333, 0.4751], ["N", 1.0, 0.3333, 0.4751], ["Ga", 0.1667, 0.6667, 0.4333], ["Ga", 0.3333, 1.0, 0.4333], ["Ga", 0.1667, 0.1667, 0.4333], ["Ga", 0.3333, 0.5, 0.4333], ["Ga", 0.5, 0.8333, 0.4333], ["Ga", 0.5, 0.3333, 0.4333], ["Ga", 0.6667, 0.6667, 0.4333], ["Ga", 0.8333, 1.0, 0.4333], ["Ga", 0.6667, 0.1667, 0.4333], ["Ga", 0.8333, 0.5, 0.4333], ["Ga", 0.0, 0.8333, 0.4333], ["Ga", 1.0, 0.3333, 0.4333], ["N", 0.0, 0.5, 0.4196], ["N", 0.1667, 0.8333, 0.4196], ["N", 0.0, 0.0, 0.4196], ["N", 0.1667, 0.3333, 0.4196], ["N", 0.3333, 0.6667, 0.4196], ["N", 0.3333, 0.1667, 0.4196], ["N", 0.5, 0.5, 0.4196], ["N", 0.6667, 0.8333, 0.4196], ["N", 0.5, 0.0, 0.4196], ["N", 0.6667, 0.3333, 0.4196], ["N", 0.8333, 0.6667, 0.4196], ["N", 0.8333, 0.1667, 0.4196], ["Ga", 0.0, 0.5, 0.3778], ["Ga", 0.1667, 0.8333, 0.3778], ["Ga", 0.0, 0.0, 0.3778], ["Ga", 0.1667, 0.3333, 0.3778], ["Ga", 0.3333, 0.6667, 0.3778], ["Ga", 0.3333, 0.1667, 0.3778], ["Ga", 0.5, 0.5, 0.3778], ["Ga", 0.6667, 0.8333, 0.3778], ["Ga", 0.5, 0.0, 0.3778], ["Ga", 0.6667, 0.3333, 0.3778], ["Ga", 0.8333, 0.6667, 0.3778], ["Ga", 0.8333, 0.1667, 0.3778], ["N", 0.1667, 0.6667, 0.3641], ["N", 0.3333, 1.0, 0.3641], ["N", 0.1667, 0.1667, 0.3641], ["N", 0.3333, 0.5, 0.3641], ["N", 0.5, 0.8333, 0.3641], ["N", 0.5, 0.3333, 0.3641], ["N", 0.6667, 0.6667, 0.3641], ["N", 0.8333, 1.0, 0.3641], ["N", 0.6667, 0.1667, 0.3641], ["N", 0.8333, 0.5, 0.3641], ["N", 0.0, 0.8333, 0.3641], ["N", 1.0, 0.3333, 0.3641], ["H", 0.3333, 1.0, 0.3423], ["H", 0.1667, 0.1667, 0.3423], ["H", 0.3333, 0.5, 0.3423], ["H", 0.5, 0.8333, 0.3423], ["H", 0.6667, 0.6667, 0.3423], ["H", 0.6667, 0.1667, 0.3423], ["H", 0.8333, 0.5, 0.3423], ["H", 0.0, 0.8333, 0.3423], ["H", 1.0, 0.3333, 0.3423], ["Ga", 0.0037, 0.5028, 0.0025], ["Ga", 0.1667, 0.8293, 0.0012], ["Ga", 0.0047, 0.999, 0.9984], ["Ga", 0.1717, 0.3375, 0.9971], ["Ga", 0.3297, 0.6689, 0.0012], ["Ga", 0.337, 0.1649, 0.0027], ["Ga", 0.5021, 0.498, 0.9999], ["Ga", 0.6637, 0.8303, 0.9979], ["Ga", 0.4986, 0.0025, 0.999], ["Ga", 0.6718, 0.3384, 0.9986], ["Ga", 0.8297, 0.663, 0.0025], ["Ga", 0.8352, 0.1633, 0.9978], ["N", 0.1669, 0.6667, 0.0164], ["N", 0.3316, 0.9953, 0.0149], ["N", 0.1689, 0.169, 0.0129], ["N", 0.3351, 0.5026, 0.0132], ["N", 0.5011, 0.8364, 0.0125], ["N", 0.5051, 0.3327, 0.0141], ["N", 0.6653, 0.6683, 0.014], ["N", 0.8336, 0.9969, 0.0114], ["N", 0.6709, 0.1692, 0.0115], ["N", 0.8349, 0.4991, 0.0148], ["N", 0.9994, 0.8312, 0.0135], ["N", 0.0005, 0.3305, 0.0121], ["Ga", 0.1671, 0.667, 0.0569], ["Ga", 0.3333, 0.9989, 0.0561], ["Ga", 0.1666, 0.1674, 0.0549], ["Ga", 0.3331, 0.4998, 0.055], ["Ga", 0.5005, 0.834, 0.0549], ["Ga", 0.5015, 0.3338, 0.0557], ["Ga", 0.6659, 0.6672, 0.0555], ["Ga", 0.8332, 0.9993, 0.0544], ["Ga", 0.6676, 0.1675, 0.0545], ["Ga", 0.8332, 0.4994, 0.0561], ["Ga", 0.0004, 0.8335, 0.0555], ["Ga", 0.0004, 0.3322, 0.0547], ["N", 0.0, 0.5, 0.0692], ["N", 0.1667, 0.8333, 0.0692], ["N", 0.0, 0.0, 0.0692], ["N", 0.1667, 0.3333, 0.0692], ["N", 0.3333, 0.6667, 0.0692], ["N", 0.3333, 0.1667, 0.0692], ["N", 0.5, 0.5, 0.0692], ["N", 0.6667, 0.8333, 0.0692], ["N", 0.5, 0.0, 0.0692], ["N", 0.6667, 0.3333, 0.0692], ["N", 0.8333, 0.6667, 0.0692], ["N", 0.8333, 0.1667, 0.0692], ["Ga", 0.0, 0.5, 0.1111], ["Ga", 0.1667, 0.8333, 0.1111], ["Ga", 0.0, 0.0, 0.1111], ["Ga", 0.1667, 0.3333, 0.1111], ["Ga", 0.3333, 0.6667, 0.1111], ["Ga", 0.3333, 0.1667, 0.1111], ["Ga", 0.5, 0.5, 0.1111], ["Ga", 0.6667, 0.8333, 0.1111], ["Ga", 0.5, 0.0, 0.1111], ["Ga", 0.6667, 0.3333, 0.1111], ["Ga", 0.8333, 0.6667, 0.1111], ["Ga", 0.8333, 0.1667, 0.1111], ["N", 0.1667, 0.6667, 0.1247], ["N", 0.3333, 1.0, 0.1247], ["N", 0.1667, 0.1667, 0.1247], ["N", 0.3333, 0.5, 0.1247], ["N", 0.5, 0.8333, 0.1247], ["N", 0.5, 0.3333, 0.1247], ["N", 0.6667, 0.6667, 0.1247], ["N", 0.8333, 1.0, 0.1247], ["N", 0.6667, 0.1667, 0.1247], ["N", 0.8333, 0.5, 0.1247], ["N", 0.0, 0.8333, 0.1247], ["N", 1.0, 0.3333, 0.1247], ["Ga", 0.1667, 0.6667, 0.1666], ["Ga", 0.3333, 1.0, 0.1666], ["Ga", 0.1667, 0.1667, 0.1666], ["Ga", 0.3333, 0.5, 0.1666], ["Ga", 0.5, 0.8333, 0.1666], ["Ga", 0.5, 0.3333, 0.1666], ["Ga", 0.6667, 0.6667, 0.1666], ["Ga", 0.8333, 1.0, 0.1666], ["Ga", 0.6667, 0.1667, 0.1666], ["Ga", 0.8333, 0.5, 0.1666], ["Ga", 0.0, 0.8333, 0.1666], ["Ga", 1.0, 0.3333, 0.1666], ["N", 0.0, 0.5, 0.1803], ["N", 0.1667, 0.8333, 0.1803], ["N", 0.0, 0.0, 0.1803], ["N", 0.1667, 0.3333, 0.1803], ["N", 0.3333, 0.6667, 0.1803], ["N", 0.3333, 0.1667, 0.1803], ["N", 0.5, 0.5, 0.1803], ["N", 0.6667, 0.8333, 0.1803], ["N", 0.5, 0.0, 0.1803], ["N", 0.6667, 0.3333, 0.1803], ["N", 0.8333, 0.6667, 0.1803], ["N", 0.8333, 0.1667, 0.1803], ["Ga", 0.0, 0.5, 0.2221], ["Ga", 0.1667, 0.8333, 0.2221], ["Ga", 0.0, 0.0, 0.2221], ["Ga", 0.1667, 0.3333, 0.2221], ["Ga", 0.3333, 0.6667, 0.2221], ["Ga", 0.3333, 0.1667, 0.2221], ["Ga", 0.5, 0.5, 0.2221], ["Ga", 0.6667, 0.8333, 0.2221], ["Ga", 0.5, 0.0, 0.2221], ["Ga", 0.6667, 0.3333, 0.2221], ["Ga", 0.8333, 0.6667, 0.2221], ["Ga", 0.8333, 0.1667, 0.2221], ["N", 0.1667, 0.6667, 0.2358], ["N", 0.3333, 1.0, 0.2358], ["N", 0.1667, 0.1667, 0.2358], ["N", 0.3333, 0.5, 0.2358], ["N", 0.5, 0.8333, 0.2358], ["N", 0.5, 0.3333, 0.2358], ["N", 0.6667, 0.6667, 0.2358], ["N", 0.8333, 1.0, 0.2358], ["N", 0.6667, 0.1667, 0.2358], ["N", 0.8333, 0.5, 0.2358], ["N", 0.0, 0.8333, 0.2358], ["N", 1.0, 0.3333, 0.2358], ["H", 0.3333, 1.0, 0.2576], ["H", 0.1667, 0.1667, 0.2576], ["H", 0.3333, 0.5, 0.2576], ["H", 0.5, 0.8333, 0.2576], ["H", 0.6667, 0.6667, 0.2576], ["H", 0.6667, 0.1667, 0.2576], ["H", 0.8333, 0.5, 0.2576], ["H", 0.0, 0.8333, 0.2576], ["H", 1.0, 0.3333, 0.2576], ["B", 0.3485, 0.3656, 0.8841], ["O", 0.1962, 0.0915, 0.8076], ["O", 0.1601, 0.7909, 0.9616], ["O", 0.583, 0.768, 0.9086], ["O", 0.2866, 0.7116, 0.7099], ["La", 0.1301, 0.9743, 0.8564], ["O", 0.0318, 0.5385, 0.9635], ["La", 0.3982, 0.5604, 0.9356], ["O", 0.2927, 0.1467, 0.6397], ["O", 0.518, 0.9952, 0.6422], ["La", 0.322, 0.8929, 0.7471], ["B", 0.6159, 0.6861, 0.7854], ["O", 0.0315, 0.2224, 0.6797], ["O", 0.3933, 0.0461, 0.8467], ["La", 0.4488, 0.1977, 0.8001], ["O", 0.0254, 0.9898, 0.9597], ["B", 0.1625, 0.0675, 0.7018], ["O", 0.669, 0.8184, 0.6428], ["O", 0.4415, 0.0894, 0.7127], ["O", 0.0586, 0.6666, 0.7197], ["O", 0.753, 0.7826, 0.7835], ["O", 0.5651, 0.3456, 0.8409], ["O", 0.8304, 0.4676, 0.6797], ["O", 0.2517, 0.2381, 0.8716], ["O", 0.9673, 0.1971, 0.9131], ["O", 0.257, 0.6839, 0.7679], ["O", 0.4489, 0.566, 0.6964], ["B", 0.1506, 0.6155, 0.7183], ["La", 0.5167, 0.2047, 0.8863], ["B", 0.3899, 0.9365, 0.8318], ["La", 0.3751, 0.5876, 0.7445], ["O", 0.0559, 0.7241, 0.8813], ["O", 0.8692, 0.2823, 0.7726], ["B", 0.3031, 0.4184, 0.8049], ["La", 0.2118, 0.6558, 0.8131], ["O", 0.6011, 0.3659, 0.7623], ["B", 0.4219, 0.1956, 0.7042], ["O", 0.348, 0.142, 0.9638], ["O", 0.8112, 0.2325, 0.7135], ["La", 0.9136, 0.8183, 0.7458], ["O", 0.3844, 0.8228, 0.8456], ["B", 0.0074, 0.244, 0.652], ["O", 0.5198, 0.7136, 0.7975], ["La", 0.1957, 0.1717, 0.9317], ["O", 0.7869, 0.9675, 0.924], ["B", 0.0914, 0.6311, 0.8925], ["O", 0.9119, 0.6012, 0.773], ["O", 0.5509, 0.8974, 0.7456], ["La", 0.451, 0.7678, 0.667], ["B", 0.1181, 0.0366, 0.7831], ["O", 0.8111, 0.5416, 0.919], ["La", 0.8227, 0.5117, 0.8618], ["O", 0.8431, 0.1622, 0.9565], ["B", 0.5307, 0.4472, 0.8349], ["La", 0.5361, 0.729, 0.859], ["O", 0.4872, 0.0277, 0.9604], ["La", 0.725, 0.9893, 0.7892], ["O", 0.8654, 0.7714, 0.6944], ["O", 0.1883, 0.3482, 0.9579], ["O", 0.3731, 0.0619, 0.9202], ["O", 0.8052, 0.6377, 0.963], ["B", 0.9085, 0.5575, 0.7995], ["La", 0.3079, 0.361, 0.6679], ["O", 0.8373, 0.662, 0.6396], ["O", 0.1245, 0.3187, 0.6354], ["La", 0.6424, 0.1639, 0.6772], ["B", 0.6584, 0.9416, 0.726], ["O", 0.9864, 0.6422, 0.8219], ["B", 0.8384, 0.4407, 0.6509], ["O", 0.8275, 0.4146, 0.8085], ["O", 0.7176, 0.3854, 0.9587], ["O", 0.2897, 0.188, 0.7085], ["O", 0.112, 0.4796, 0.7248], ["O", 0.6562, 0.174, 0.7986], ["B", 0.8552, 0.0369, 0.8427], ["O", 0.7541, 0.3104, 0.8853], ["O", 0.3273, 0.4783, 0.8823], ["La", 0.0728, 0.2969, 0.8613], ["O", 0.5197, 0.3087, 0.69], ["B", 0.6265, 0.494, 0.7545], ["O", 0.6403, 0.9465, 0.6971], ["O", 0.5025, 0.485, 0.9617], ["O", 0.0459, 0.5053, 0.8779], ["O", 0.5639, 0.5601, 0.7696], ["La", 0.8599, 0.9574, 0.6734], ["B", 0.6631, 0.8485, 0.9312], ["La", 0.8415, 0.4352, 0.7333], ["O", 0.4462, 0.3668, 0.902], ["O", 0.7893, 0.9744, 0.7362], ["O", 0.1607, 0.9864, 0.6793], ["O", 0.4912, 0.482, 0.639], ["B", 0.8689, 0.1039, 0.9323], ["O", 0.6221, 0.802, 0.9585], ["B", 0.7664, 0.5181, 0.9474], ["O", 0.8716, 0.1759, 0.6413], ["La", 0.9922, 0.2188, 0.7349], ["O", 0.615, 0.5772, 0.845], ["O", 0.2728, 0.3964, 0.7769], ["La", 0.9099, 0.376, 0.9271], ["La", 0.6615, 0.5646, 0.6768], ["O", 0.7137, 0.3455, 0.6382], ["O", 0.2929, 0.6263, 0.6378], ["O", 0.9625, 0.0382, 0.8572], ["B", 0.404, 0.0719, 0.9487], ["O", 0.9684, 0.5001, 0.6387], ["O", 0.0468, 0.0406, 0.7159], ["La", 0.9942, 0.7981, 0.9304], ["O", 0.0901, 0.9815, 0.9014], ["O", 0.1809, 0.8892, 0.6365], ["B", 0.1744, 0.0124, 0.6467], ["O", 0.038, 0.001, 0.6384], ["La", 0.0295, 0.7209, 0.6694], ["B", 0.1613, 0.6632, 0.9536], ["O", 0.7261, 0.9191, 0.8391], ["O", 0.1585, 0.9605, 0.7646], ["O", 0.3715, 0.9307, 0.8026], ["O", 0.2878, 0.6655, 0.962], ["O", 0.2302, 0.4546, 0.8238], ["O", 0.1415, 0.64, 0.92], ["O", 0.414, 0.4009, 0.8168], ["B", 0.7838, 0.287, 0.7932], ["O", 0.7087, 0.5643, 0.7315], ["O", 0.0005, 0.0424, 0.7757], ["O", 0.881, 0.158, 0.8294]]}, "structure_after_r2scan": {"lattice_angstrom": [[9.567, 5.524, 0.0], [-9.567, 5.524, 0.0], [0.0, 0.0, 46.773]], "sites_fractional": [["Ga", 0.9963, 0.5035, 0.5993], ["Ga", 0.1696, 0.8414, 0.599], ["Ga", 0.0035, 1.0, 0.5995], ["Ga", 0.1583, 0.331, 0.596], ["Ga", 0.327, 0.6577, 0.601], ["Ga", 0.3312, 0.1673, 0.6008], ["Ga", 0.4977, 0.4974, 0.601], ["Ga", 0.6653, 0.8302, 0.6035], ["Ga", 0.5017, 0.0032, 0.6024], ["Ga", 0.6715, 0.3364, 0.5984], ["Ga", 0.8322, 0.6679, 0.6006], ["Ga", 0.8342, 0.1682, 0.5997], ["N", 0.1659, 0.6699, 0.5873], ["N", 0.3383, 0.0049, 0.5862], ["N", 0.1656, 0.1671, 0.5851], ["N", 0.3308, 0.4955, 0.5857], ["N", 0.4978, 0.8311, 0.5887], ["N", 0.5004, 0.3315, 0.5873], ["N", 0.6639, 0.6661, 0.5872], ["N", 0.833, 0.9986, 0.588], ["N", 0.6678, 0.1664, 0.5866], ["N", 0.8327, 0.504, 0.5849], ["N", 0.9989, 0.8328, 0.5857], ["N", 0.9939, 0.3368, 0.5848], ["Ga", 0.1668, 0.6673, 0.5448], ["Ga", 0.335, 0.0012, 0.5446], ["Ga", 0.1668, 0.1661, 0.5439], ["Ga", 0.334, 0.5001, 0.5442], ["Ga", 0.5001, 0.8333, 0.5459], ["Ga", 0.4996, 0.333, 0.5449], ["Ga", 0.6665, 0.667, 0.5452], ["Ga", 0.8328, 0.999, 0.5452], ["Ga", 0.6664, 0.166, 0.5446], ["Ga", 0.8334, 0.5011, 0.5439], ["Ga", 0.9994, 0.8327, 0.5443], ["Ga", 0.9983, 0.3338, 0.5435], ["N", 0.0, 0.5, 0.5307], ["N", 0.1667, 0.8333, 0.5307], ["N", 0.0, 0.0, 0.5307], ["N", 0.1667, 0.3333, 0.5307], ["N", 0.3333, 0.6667, 0.5307], ["N", 0.3333, 0.1667, 0.5307], ["N", 0.5, 0.5, 0.5307], ["N", 0.6667, 0.8333, 0.5307], ["N", 0.5, 0.0, 0.5307], ["N", 0.6667, 0.3333, 0.5307], ["N", 0.8333, 0.6667, 0.5307], ["N", 0.8333, 0.1667, 0.5307], ["Ga", 0.0, 0.5, 0.4888], ["Ga", 0.1667, 0.8333, 0.4888], ["Ga", 0.0, 0.0, 0.4888], ["Ga", 0.1667, 0.3333, 0.4888], ["Ga", 0.3333, 0.6667, 0.4888], ["Ga", 0.3333, 0.1667, 0.4888], ["Ga", 0.5, 0.5, 0.4888], ["Ga", 0.6667, 0.8333, 0.4888], ["Ga", 0.5, 0.0, 0.4888], ["Ga", 0.6667, 0.3333, 0.4888], ["Ga", 0.8333, 0.6667, 0.4888], ["Ga", 0.8333, 0.1667, 0.4888], ["N", 0.1667, 0.6667, 0.4751], ["N", 0.3333, 1.0, 0.4751], ["N", 0.1667, 0.1667, 0.4751], ["N", 0.3333, 0.5, 0.4751], ["N", 0.5, 0.8333, 0.4751], ["N", 0.5, 0.3333, 0.4751], ["N", 0.6667, 0.6667, 0.4751], ["N", 0.8333, 1.0, 0.4751], ["N", 0.6667, 0.1667, 0.4751], ["N", 0.8333, 0.5, 0.4751], ["N", 0.0, 0.8333, 0.4751], ["N", 1.0, 0.3333, 0.4751], ["Ga", 0.1667, 0.6667, 0.4333], ["Ga", 0.3333, 1.0, 0.4333], ["Ga", 0.1667, 0.1667, 0.4333], ["Ga", 0.3333, 0.5, 0.4333], ["Ga", 0.5, 0.8333, 0.4333], ["Ga", 0.5, 0.3333, 0.4333], ["Ga", 0.6667, 0.6667, 0.4333], ["Ga", 0.8333, 1.0, 0.4333], ["Ga", 0.6667, 0.1667, 0.4333], ["Ga", 0.8333, 0.5, 0.4333], ["Ga", 0.0, 0.8333, 0.4333], ["Ga", 1.0, 0.3333, 0.4333], ["N", 0.0, 0.5, 0.4196], ["N", 0.1667, 0.8333, 0.4196], ["N", 0.0, 0.0, 0.4196], ["N", 0.1667, 0.3333, 0.4196], ["N", 0.3333, 0.6667, 0.4196], ["N", 0.3333, 0.1667, 0.4196], ["N", 0.5, 0.5, 0.4196], ["N", 0.6667, 0.8333, 0.4196], ["N", 0.5, 0.0, 0.4196], ["N", 0.6667, 0.3333, 0.4196], ["N", 0.8333, 0.6667, 0.4196], ["N", 0.8333, 0.1667, 0.4196], ["Ga", 0.0, 0.5, 0.3778], ["Ga", 0.1667, 0.8333, 0.3778], ["Ga", 0.0, 0.0, 0.3778], ["Ga", 0.1667, 0.3333, 0.3778], ["Ga", 0.3333, 0.6667, 0.3778], ["Ga", 0.3333, 0.1667, 0.3778], ["Ga", 0.5, 0.5, 0.3778], ["Ga", 0.6667, 0.8333, 0.3778], ["Ga", 0.5, 0.0, 0.3778], ["Ga", 0.6667, 0.3333, 0.3778], ["Ga", 0.8333, 0.6667, 0.3778], ["Ga", 0.8333, 0.1667, 0.3778], ["N", 0.1667, 0.6667, 0.3641], ["N", 0.3333, 1.0, 0.3641], ["N", 0.1667, 0.1667, 0.3641], ["N", 0.3333, 0.5, 0.3641], ["N", 0.5, 0.8333, 0.3641], ["N", 0.5, 0.3333, 0.3641], ["N", 0.6667, 0.6667, 0.3641], ["N", 0.8333, 1.0, 0.3641], ["N", 0.6667, 0.1667, 0.3641], ["N", 0.8333, 0.5, 0.3641], ["N", 0.0, 0.8333, 0.3641], ["N", 1.0, 0.3333, 0.3641], ["H", 0.3333, 1.0, 0.3423], ["H", 0.1667, 0.1667, 0.3423], ["H", 0.3333, 0.5, 0.3423], ["H", 0.5, 0.8333, 0.3423], ["H", 0.6667, 0.6667, 0.3423], ["H", 0.6667, 0.1667, 0.3423], ["H", 0.8333, 0.5, 0.3423], ["H", 0.0, 0.8333, 0.3423], ["H", 1.0, 0.3333, 0.3423], ["Ga", 0.0019, 0.5019, 0.0018], ["Ga", 0.1661, 0.8279, 0.0012], ["Ga", 0.0032, 0.998, 0.9981], ["Ga", 0.1715, 0.336, 0.9972], ["Ga", 0.3279, 0.6679, 0.0008], ["Ga", 0.3355, 0.1642, 0.0022], ["Ga", 0.5024, 0.4983, 0.9998], ["Ga", 0.6612, 0.829, 0.9971], ["Ga", 0.498, 0.003, 0.9991], ["Ga", 0.6704, 0.3399, 0.9992], ["Ga", 0.8302, 0.6651, 0.0029], ["Ga", 0.8337, 0.1629, 0.9981], ["N", 0.1653, 0.6649, 0.0162], ["N", 0.3306, 0.9949, 0.0148], ["N", 0.1675, 0.1673, 0.013], ["N", 0.3352, 0.5029, 0.013], ["N", 0.4994, 0.8359, 0.0123], ["N", 0.5029, 0.3321, 0.0141], ["N", 0.6649, 0.6693, 0.0141], ["N", 0.8319, 0.9957, 0.0112], ["N", 0.6702, 0.1701, 0.0118], ["N", 0.8349, 0.5002, 0.015], ["N", 0.0006, 0.8323, 0.0137], ["N", 0.0002, 0.3303, 0.012], ["Ga", 0.1667, 0.6667, 0.0567], ["Ga", 0.333, 0.9989, 0.0559], ["Ga", 0.1664, 0.1671, 0.0548], ["Ga", 0.3332, 0.5, 0.0548], ["Ga", 0.5002, 0.8338, 0.0546], ["Ga", 0.501, 0.3337, 0.0556], ["Ga", 0.6657, 0.6675, 0.0555], ["Ga", 0.8328, 0.9988, 0.0542], ["Ga", 0.6675, 0.1676, 0.0545], ["Ga", 0.8334, 0.4996, 0.0561], ["Ga", 0.0006, 0.8339, 0.0554], ["Ga", 0.0004, 0.3324, 0.0546], ["N", 0.0, 0.5, 0.0692], ["N", 0.1667, 0.8333, 0.0692], ["N", 0.0, 0.0, 0.0692], ["N", 0.1667, 0.3333, 0.0692], ["N", 0.3333, 0.6667, 0.0692], ["N", 0.3333, 0.1667, 0.0692], ["N", 0.5, 0.5, 0.0692], ["N", 0.6667, 0.8333, 0.0692], ["N", 0.5, 0.0, 0.0692], ["N", 0.6667, 0.3333, 0.0692], ["N", 0.8333, 0.6667, 0.0692], ["N", 0.8333, 0.1667, 0.0692], ["Ga", 0.0, 0.5, 0.1111], ["Ga", 0.1667, 0.8333, 0.1111], ["Ga", 0.0, 0.0, 0.1111], ["Ga", 0.1667, 0.3333, 0.1111], ["Ga", 0.3333, 0.6667, 0.1111], ["Ga", 0.3333, 0.1667, 0.1111], ["Ga", 0.5, 0.5, 0.1111], ["Ga", 0.6667, 0.8333, 0.1111], ["Ga", 0.5, 0.0, 0.1111], ["Ga", 0.6667, 0.3333, 0.1111], ["Ga", 0.8333, 0.6667, 0.1111], ["Ga", 0.8333, 0.1667, 0.1111], ["N", 0.1667, 0.6667, 0.1247], ["N", 0.3333, 1.0, 0.1247], ["N", 0.1667, 0.1667, 0.1247], ["N", 0.3333, 0.5, 0.1247], ["N", 0.5, 0.8333, 0.1247], ["N", 0.5, 0.3333, 0.1247], ["N", 0.6667, 0.6667, 0.1247], ["N", 0.8333, 1.0, 0.1247], ["N", 0.6667, 0.1667, 0.1247], ["N", 0.8333, 0.5, 0.1247], ["N", 0.0, 0.8333, 0.1247], ["N", 1.0, 0.3333, 0.1247], ["Ga", 0.1667, 0.6667, 0.1666], ["Ga", 0.3333, 1.0, 0.1666], ["Ga", 0.1667, 0.1667, 0.1666], ["Ga", 0.3333, 0.5, 0.1666], ["Ga", 0.5, 0.8333, 0.1666], ["Ga", 0.5, 0.3333, 0.1666], ["Ga", 0.6667, 0.6667, 0.1666], ["Ga", 0.8333, 1.0, 0.1666], ["Ga", 0.6667, 0.1667, 0.1666], ["Ga", 0.8333, 0.5, 0.1666], ["Ga", 0.0, 0.8333, 0.1666], ["Ga", 1.0, 0.3333, 0.1666], ["N", 0.0, 0.5, 0.1803], ["N", 0.1667, 0.8333, 0.1803], ["N", 0.0, 0.0, 0.1803], ["N", 0.1667, 0.3333, 0.1803], ["N", 0.3333, 0.6667, 0.1803], ["N", 0.3333, 0.1667, 0.1803], ["N", 0.5, 0.5, 0.1803], ["N", 0.6667, 0.8333, 0.1803], ["N", 0.5, 0.0, 0.1803], ["N", 0.6667, 0.3333, 0.1803], ["N", 0.8333, 0.6667, 0.1803], ["N", 0.8333, 0.1667, 0.1803], ["Ga", 0.0, 0.5, 0.2221], ["Ga", 0.1667, 0.8333, 0.2221], ["Ga", 0.0, 0.0, 0.2221], ["Ga", 0.1667, 0.3333, 0.2221], ["Ga", 0.3333, 0.6667, 0.2221], ["Ga", 0.3333, 0.1667, 0.2221], ["Ga", 0.5, 0.5, 0.2221], ["Ga", 0.6667, 0.8333, 0.2221], ["Ga", 0.5, 0.0, 0.2221], ["Ga", 0.6667, 0.3333, 0.2221], ["Ga", 0.8333, 0.6667, 0.2221], ["Ga", 0.8333, 0.1667, 0.2221], ["N", 0.1667, 0.6667, 0.2358], ["N", 0.3333, 1.0, 0.2358], ["N", 0.1667, 0.1667, 0.2358], ["N", 0.3333, 0.5, 0.2358], ["N", 0.5, 0.8333, 0.2358], ["N", 0.5, 0.3333, 0.2358], ["N", 0.6667, 0.6667, 0.2358], ["N", 0.8333, 1.0, 0.2358], ["N", 0.6667, 0.1667, 0.2358], ["N", 0.8333, 0.5, 0.2358], ["N", 0.0, 0.8333, 0.2358], ["N", 1.0, 0.3333, 0.2358], ["H", 0.3333, 1.0, 0.2576], ["H", 0.1667, 0.1667, 0.2576], ["H", 0.3333, 0.5, 0.2576], ["H", 0.5, 0.8333, 0.2576], ["H", 0.6667, 0.6667, 0.2576], ["H", 0.6667, 0.1667, 0.2576], ["H", 0.8333, 0.5, 0.2576], ["H", 0.0, 0.8333, 0.2576], ["H", 1.0, 0.3333, 0.2576], ["B", 0.3302, 0.3648, 0.8846], ["O", 0.204, 0.105, 0.8053], ["O", 0.1582, 0.7853, 0.9621], ["O", 0.5573, 0.7717, 0.9078], ["O", 0.2771, 0.7374, 0.7053], ["La", 0.093, 0.9463, 0.8521], ["O", 0.0246, 0.5313, 0.9625], ["La", 0.3985, 0.5566, 0.9361], ["O", 0.2903, 0.1487, 0.6395], ["O", 0.5228, 0.0165, 0.6417], ["La", 0.3229, 0.9144, 0.7445], ["B", 0.6132, 0.7173, 0.7889], ["O", 0.0142, 0.2446, 0.6799], ["O", 0.3692, 0.0314, 0.8418], ["La", 0.4558, 0.2193, 0.8002], ["O", 0.0207, 0.9873, 0.9593], ["B", 0.1703, 0.0945, 0.6996], ["O", 0.6694, 0.8264, 0.6436], ["O", 0.4339, 0.1024, 0.7093], ["O", 0.0431, 0.6381, 0.7193], ["O", 0.7457, 0.8224, 0.7852], ["O", 0.5548, 0.3617, 0.8408], ["O", 0.8263, 0.478, 0.6794], ["O", 0.2349, 0.2416, 0.8709], ["O", 0.9575, 0.1966, 0.9135], ["O", 0.2601, 0.7084, 0.7648], ["O", 0.4599, 0.6072, 0.6951], ["B", 0.1562, 0.6191, 0.7152], ["La", 0.4822, 0.1883, 0.8835], ["B", 0.3684, 0.9314, 0.8235], ["La", 0.3957, 0.6257, 0.7437], ["O", 0.0348, 0.7081, 0.882], ["O", 0.9298, 0.3807, 0.7759], ["B", 0.2954, 0.441, 0.8078], ["La", 0.1439, 0.5917, 0.8017], ["O", 0.5872, 0.3919, 0.7626], ["B", 0.428, 0.2194, 0.7026], ["O", 0.3448, 0.1414, 0.9634], ["O", 0.8007, 0.2545, 0.7195], ["La", 0.9072, 0.8528, 0.7476], ["O", 0.3121, 0.7947, 0.8312], ["B", 0.9947, 0.2537, 0.6514], ["O", 0.513, 0.7382, 0.801], ["La", 0.1868, 0.1651, 0.9306], ["O", 0.7671, 0.9702, 0.9226], ["B", 0.0727, 0.6175, 0.8936], ["O", 0.9046, 0.6434, 0.7755], ["O", 0.5484, 0.9015, 0.7434], ["La", 0.4543, 0.8025, 0.666], ["B", 0.1313, 0.0625, 0.7803], ["O", 0.7975, 0.5472, 0.9197], ["La", 0.7982, 0.5209, 0.8662], ["O", 0.8346, 0.1594, 0.957], ["B", 0.5127, 0.4591, 0.836], ["La", 0.4802, 0.7202, 0.8583], ["O", 0.4864, 0.0289, 0.9607], ["La", 0.671, 0.9998, 0.7945], ["O", 0.8674, 0.7881, 0.6953], ["O", 0.1949, 0.3417, 0.9585], ["O", 0.3669, 0.0532, 0.9204], ["O", 0.8105, 0.6473, 0.9637], ["B", 0.895, 0.6185, 0.8038], ["La", 0.2933, 0.4145, 0.6684], ["O", 0.8341, 0.6604, 0.6397], ["O", 0.1127, 0.3204, 0.6347], ["La", 0.6513, 0.1898, 0.6778], ["B", 0.6627, 0.9599, 0.7252], ["O", 0.9367, 0.7074, 0.8261], ["B", 0.8395, 0.4567, 0.6505], ["O", 0.854, 0.4737, 0.813], ["O", 0.712, 0.3919, 0.9597], ["O", 0.2986, 0.2194, 0.7034], ["O", 0.1567, 0.4954, 0.72], ["O", 0.6949, 0.241, 0.7943], ["B", 0.8207, 0.0294, 0.8445], ["O", 0.7176, 0.3077, 0.8869], ["O", 0.3111, 0.4789, 0.8849], ["La", 0.0495, 0.2859, 0.8638], ["O", 0.5454, 0.3373, 0.6946], ["B", 0.6163, 0.524, 0.7569], ["O", 0.6483, 0.9729, 0.6962], ["O", 0.5157, 0.4923, 0.9617], ["O", 0.0153, 0.4854, 0.881], ["O", 0.5628, 0.5874, 0.7748], ["La", 0.8632, 0.9749, 0.6741], ["B", 0.6446, 0.8496, 0.9301], ["La", 0.8132, 0.4527, 0.7348], ["O", 0.425, 0.3579, 0.9025], ["O", 0.7934, 0.9985, 0.7355], ["O", 0.1629, 0.9969, 0.6801], ["O", 0.4835, 0.4805, 0.64], ["B", 0.856, 0.1016, 0.9322], ["O", 0.6141, 0.8001, 0.9577], ["B", 0.7577, 0.5251, 0.9484], ["O", 0.8605, 0.1789, 0.6404], ["La", 0.9931, 0.2434, 0.7362], ["O", 0.5829, 0.5854, 0.8481], ["O", 0.2627, 0.4496, 0.78], ["La", 0.8771, 0.3643, 0.9273], ["La", 0.6567, 0.5819, 0.6763], ["O", 0.7166, 0.3564, 0.6376], ["O", 0.3062, 0.6206, 0.6396], ["O", 0.9282, 0.0179, 0.8554], ["B", 0.4014, 0.0702, 0.9489], ["O", 0.9713, 0.5108, 0.6391], ["O", 0.0564, 0.0747, 0.7135], ["La", 0.0007, 0.7964, 0.9302], ["O", 0.0857, 0.9742, 0.8981], ["O", 0.1815, 0.8897, 0.6379], ["B", 0.1758, 0.0169, 0.6474], ["O", 0.0355, 0.9992, 0.6389], ["La", 0.0252, 0.7323, 0.6719], ["B", 0.1558, 0.6554, 0.953], ["O", 0.6805, 0.9274, 0.8437], ["O", 0.161, 0.977, 0.7618], ["O", 0.4297, 0.9826, 0.7962], ["O", 0.2809, 0.6553, 0.9618], ["O", 0.2217, 0.464, 0.8288], ["O", 0.14, 0.6427, 0.9197], ["O", 0.4012, 0.4129, 0.8163], ["B", 0.8223, 0.3558, 0.7944], ["O", 0.692, 0.5965, 0.7336], ["O", 0.0251, 0.0847, 0.772], ["O", 0.8548, 0.1549, 0.8309]]}, "definitions": "The barrier for holes is the channel's valence edge less the insulator's, and that for electrons is the insulator's conduction edge less the channel's. By our own rule, the glass's valence edge passes over one filled level for every 20 anions, which in oxides usually puts it 0.2 to 0.7 eV under the highest, and with nitrogen can put it further. Its conduction edge passes over up to as many empty levels that are spread over fewer than ten atoms.", "run_times": ["r²SCAN and HSE06 on the channel's crystal (4 atoms): 11 s on 16 vCPUs (Intel Xeon).", "melt, quench and vibrations of the glass with PET-MAD, 6 runs (105 atoms): 2,543 to 3,599 s each on 4 vCPUs (AMD EPYC).", "r²SCAN relaxation of the glass in the DFT code, 6 runs (105 atoms): 509 to 1,582 s each on 16 vCPUs (AMD EPYC, Intel Xeon).", "levels of the glass in the DFT code, once with HSE06 and twice with dielectric-dependent PBE0, 6 runs (105 atoms): 310 to 677 s each on 16 vCPUs (AMD EPYC, Intel Xeon).", "melt and quench of the insulator on the channel with PET-MAD, 10 runs (292 atoms): 1,561 to 2,858 s each on 16 vCPUs (AMD EPYC).", "r²SCAN relaxation of the stack in the DFT code, 10 runs (382 atoms): 406 to 1,367 s each on 16 vCPUs (AMD EPYC, Intel Xeon)."]}